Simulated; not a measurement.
{"formula": "YTiAs2", "space_group": "R-3m", "property": "relaxed structure and formation energy", "method": {"name": "r²SCAN", "program": "dft", "known_error": "On compounds other than oxides and halides in our tests, it missed measured formation enthalpies by 0.06 eV per atom and volumes by 1.6% on average. Its competing phases and elements may have used any of our builds. Put on one zero, their energies agreed within 0.13 meV per atom in nine of ten, but about one magnetic run in fifty ended in another state."}, "notes": ["A learned potential took the relaxation's first steps, and DFT finished it. No distortion of lower symmetry was looked for, except any that an order of spins or orbitals brings, so the crystal may be unstable against one.", "The hull is built from a list of measured and predicted phases of these elements, in the same method. Most of those were relaxed by a learned potential and then loosely by DFT, which in a few left the potential's cell as it was.", "In our tests the cohesive energies of 22 transition metals missed by 0.4 eV per atom on average, and a compound carries its elements' errors in proportion.", "The states at the Fermi level are averaged over about 0.1 eV.", "The formation energy is relative to hcp Y (ferromagnetic in r²SCAN, unlike the real metal; the moments lower that metal by about 40 meV per Y atom), ω-Ti (lower in r²SCAN than its usual form) and black As (not its usual form).", "Our list of phases has no other structure of this formula, so none was compared."], "caution": "Some of these results are doubtful; see the notes after them.", "structure": {"cell": {"a": 3.879, "c": 19.056}, "sites": [["Y", "3a", 0, 0, 0], ["Ti", "3b", 0, 0, 0.5], ["As", "6c", 0, 0, 0.2405]], "relaxed_in": "r²SCAN", "before_relaxation": {"source": "a calculated one from the Alexandria database", "space_group": "R-3m", "cell": {"a": 3.879, "c": 19.133}, "sites": [["Y", "3a", 0, 0, 0], ["Ti", "3b", 0, 0, 0.5], ["As", "6c", 0, 0, 0.2402]]}}, "values": {"formation_energy_eV_per_atom": -1.344, "energy_above_hull_meV_per_atom": 94, "cohesive_energy_eV_per_atom": 4.98, "band_gap_eV": 0.0, "states_at_fermi_level_per_eV_per_atom": 0.38, "unenhanced_sommerfeld_coefficient_mJ_per_K2_per_mol_of_atoms": 0.89, "density_g_per_cm3": 5.75, "volume_Å3_per_atom": 20.69, "magnetic_order": "antiferromagnetic", "kind_of_order_is_decided_in_this_method": false, "net_moment_μB_per_formula_unit": 0.0, "dimensions_of_bonding": 3, "is_polar": false, "nearest_neighbours_Å": {"Ti–As": 2.64, "Y–As": 2.85}, "neighbours": {"Y": "6 As at 2.85 Å [YAs₆ octahedron, angles 86 to 94°]", "Ti": "6 As at 2.64 Å [TiAs₆ octahedron, angles 86 to 94°]", "As": "3 Ti at 2.64 Å and 3 Y at 2.85 Å"}, "shortest_distances_of_other_pairs_Å": {"Y–Y": 3.88, "Ti–Ti": 3.88, "Y–Ti": 3.89}, "lowest_mixture_of_other_formulas": [{"formula": "TiAs", "space_group": "P6_3/mmc", "share_of_atoms": 0.5, "formation_energy_eV_per_atom": -1.06, "structure_is_from": "the Materials Project"}, {"formula": "YAs", "space_group": "Fm-3m", "share_of_atoms": 0.5, "formation_energy_eV_per_atom": -1.816, "structure_is_from": "the Materials Project"}], "energy_above_that_mixture_meV_per_atom": 94}, "notes_on_the_results": {"notes": ["Through its 6 As, Y shares edges with 6 Y and 6 Ti, and corners with 6 Ti. Through its 6 As, Ti shares edges with 6 Y and 6 Ti, and corners with 6 Y.", "The magnetic order is undecided, since the lowest states are too close to rank with confidence. DFT often gives a metal weak moments that the real one lacks, so this one's may not be real."]}, "run_times": {"relaxation_and_ground_state": ["The learned potential PET-MAD, first guess at the structure, which DFT may not use (4 atoms): 15 s on 4 vCPUs (AMD EPYC).", "r²SCAN single point, 6 runs: from 5 s (4 atoms, 512 k-points, spin-polarised, light settings) to 15 s (8 atoms, 256 k-points, spin-polarised, light settings) on 4 vCPUs, summing to 58 s.", "r²SCAN single point (8 atoms, 1,568 k-points, spin-polarised): 16 s on 16 vCPUs (AMD EPYC).", "r²SCAN relaxation (4 atoms, 500 k-points, spin-polarised, 4 steps): 20 s on 4 vCPUs (Intel Xeon).", "r²SCAN relaxation, 3 runs (spin-polarised): from 23 s (4 atoms, 2,916 k-points, 5 steps) to 57 s (8 atoms, 1,568 k-points, 3 steps) on 16 vCPUs (Intel Xeon), summing to 2.1 min.", "r²SCAN single point, 5 runs (spin-polarised, light settings): from 43 s (16 atoms, 128 k-points) to 62 s (16 atoms, 196 k-points) on 16 vCPUs, summing to 4.5 min.", "r²SCAN single point with band energies (8 atoms, 1,568 k-points, bands at 160 k-points, spin-polarised): 45 s on 16 vCPUs (Intel Xeon).", "Together these used 2.1 vCPU-hours."]}}